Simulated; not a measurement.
{"formula": "Sr8Cu3In4N5", "space_group": "Immm", "property": "orbital make-up of the electronic states", "method": {"name": "r²SCAN, with Löwdin's projections of the states", "program": "our DFT code", "known_error": "In our tests on 61 crystals, our DFT code and VASP agreed within 0.05 eV on a centre and 1 point on a share nine times in ten, but another choice of orbitals often changes a share by 10 to 60% of itself, and typically moves a centre by 0.1 eV, or by 0.3 for an early metal's d and 0.7 for a metal's p."}, "notes": ["Our DFT code projects the states on free atoms' orbitals, made orthogonal by Löwdin's method, and our own script averages over energy, so counts and shares are approximate.", "A shell's centre is the mean energy of the middle 80% of its filled states, over all its element's atoms, and its marks are the means around their 10% and 90% points. Its count includes its share of the bonds, so a formally empty shell has one too.", "What a shell has below the lowest energy that is counted, as in the 2s bands of N, O and F, is left out, so its count can be short.", "Energies are from the Fermi level, and states are counted down to −12 eV, or −17 for In 5s. A shell may have gaps between its marks, so its centre is a mean and needn't be a level. Weight in a distant band can pull a mark far out, and the centre too.", "Densities of states are of both spins, and are converged to about 5%, except beside narrow peaks and in dips. Those at the Fermi level are averaged over about 0.1 eV, so beside a steep edge they take in its tail.", "The rest of the states lies in shells that aren't named, such as most elements' outer s, or in no orbital, as between the atoms. Most metals' empty p shells aren't projected on, so their neighbours' counts and shares take in part of that weight.", "The empty d shell of Sr is projected on for the shares, and not for the counts.", "The d shell of Sr is wide enough to take in part of the neighbours' states, so its weight at the Fermi level can be too high.", "These states are calculated without spin–orbit coupling, which would split In 5p."], "values": {"filled_shells": {"Cu 3d": {"electrons_per_atom": 9.5, "centre_eV": -3.17, "lower_mark_eV": -4.1, "upper_mark_eV": -1.6}, "In 5s": {"electrons_per_atom": 1.4, "centre_eV": -4.9, "lower_mark_eV": -8.2, "upper_mark_eV": -1.8}, "In 5p": {"electrons_per_atom": 2.3, "centre_eV": -2.24, "lower_mark_eV": -6.2, "upper_mark_eV": -0.3}, "N 2p": {"electrons_per_atom": 4.7, "centre_eV": -2.48, "lower_mark_eV": -4.4, "upper_mark_eV": -0.9}}, "states_at_the_fermi_level_per_eV_per_atom": 0.15, "mean_states_per_eV_per_atom_in_ranges_from_the_fermi_level": {"−1.5 to 0 eV": 0.5, "−0.3 to 0 eV": 0.23, "0 to 0.3 eV": 0.11, "0 to 1.5 eV": 0.23}, "shares_at_the_fermi_level_percent": {"In 5p": 54, "Sr 4d": 25, "N 2p": 9, "Cu 3d": 3, "In 5s": 3, "the rest": 7}, "states_at_the_fermi_level_per_eV_per_atom_of_its_element": {"Sr 4d": 0.092, "Cu 3d": 0.027, "In 5s": 0.019, "In 5p": 0.4, "N 2p": 0.055}}, "structure": {"cell": {"a": 3.819, "b": 12.393, "c": 18.948}, "sites": [["Sr", "8l", 0, 0.3482, 0.4019], ["Sr", "8l", 0, 0.352, 0.2109], ["Cu", "2a", 0, 0, 0], ["Cu", "4i", 0, 0, 0.1924], ["In", "4g", 0, 0.35, 0], ["In", "4i", 0, 0, 0.4177], ["N", "2b", 0, 0.5, 0.5], ["N", "8l", 0, 0.1506, 0.1944]], "relaxed_in": "r²SCAN", "starting_structure": "a measured one from the Crystallography Open Database"}, "ground_state": {"method": "r²SCAN", "program": "our DFT code", "energy_above_hull_meV_per_atom": 0, "magnetic_order": "none"}, "notes_on_the_results": {"notes": ["Within 1.5 eV of the Fermi level the density of states, per eV and atom and averaged over about 0.1 eV, is highest (0.99) at −0.85 eV. It stays above half of that from −1.38 to −0.68 eV. Within 1.5 eV of the Fermi level it is lowest (0.10) at +0.15 eV."]}, "run_times": {"this_property": ["Our DFT code, r²SCAN single point with density of states, 2 runs (20 atoms, 10×10×10 k-mesh, 18×18×18 k-mesh for the density of states): 4.5 to 6.0 min each on 16 vCPUs (AMD EPYC).", "Of these, the runs added for the analysis of the shells (methods run: r²SCAN) used 73 vCPU-minutes.", "Of these, the runs added for the analysis of the Fermi level (methods run: r²SCAN) used 97 vCPU-minutes.", "A calculation may also rest on runs that weren't added for it."]}}